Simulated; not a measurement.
{"formula": "Mg4Al3", "space_group": "C2/m", "property": "Bader charges", "method": {"name": "r²SCAN, with Bader's analysis of the density", "program": "our DFT code", "known_error": "In our tests on over 100 crystals, our DFT code's and VASP's mean charges of an element differed by 0.01 e in the median, and by about 0.3 e at most, in perchlorates, where our DFT code's match a calculation with all the electrons."}, "notes": ["Sites are numbered by element in the order of the structure's list, and are given only where an element's atoms differ by 0.05 e or more.", "A Bader charge is not an oxidation state: in a salt it's usually smaller, and in an alloy it also counts how the atoms share the space.", "Our own script averages the atoms' charges, and gives any maximum of the density on a bond between two like atoms of a non-metal or metalloid to those atoms.", "Electrons between the atoms, as in an electride, count as an atom's unless the density has a maximum there."], "caution": "The crystal's structure or ground state is in some doubt; see the notes after the results.", "structure": {"cell": {"a": 9.519, "b": 4.266, "c": 6.776, "beta": 97.91}, "sites": [["Mg", "4i", 0.2893, 0, 0.8507], ["Mg", "4i", 0.4278, 0, 0.29], ["Al", "2a", 0, 0, 0], ["Al", "4i", 0.1435, 0, 0.4274]], "relaxed_in": "r²SCAN", "starting_structure": "a calculated one from the Alexandria database"}, "values": {"mean_charges_e": {"Mg": 1.4, "Al": -1.87}, "charges_of_unlike_sites_e": {"Al1": -2.51, "Al2": -1.54}, "mean_basin_volumes_Å3": {"Mg": 7.6, "Al": 35.3}}, "ground_state": {"method": "r²SCAN", "program": "our DFT code", "energy_above_hull_meV_per_atom": 49, "magnetic_order": "none"}, "notes_on_the_results": {"notes": ["The remaining notes are on the crystal's structure and ground state.", "Another structure of this formula, one from Alexandria in space group P6/mmm, lies 10 meV per atom below the crystal."]}, "run_times": {"this_property": ["Our DFT code, r²SCAN single point with Bader charges (7 atoms, 750 k-points): 13 s on 16 vCPUs (Intel Xeon)."]}}